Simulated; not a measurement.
{"formula": "BaTeF6", "space_group": "Fdd2", "property": "band gap under pressure", "method": {"name": "r²SCAN, from cells of slightly less and more volume with the shape and atoms relaxed, at 0 K", "program": "dft", "known_error": "In our tests of r²SCAN on nine mostly stiff crystals without moments, the gap's dE/d ln V was on average 1.0 eV from the measured one and its dE/dP 7 meV per GPa, though a soft crystal's error per GPa can be many times that."}, "notes": ["The slopes leave out spin–orbit coupling, which can change them.", "The remaining notes are on the crystal's structure and ground state.", "The gap of a halide in r²SCAN is typically 25 to 35% too narrow, by our tests.", "With spin–orbit coupling a gap in r²SCAN is usually too narrow, so it needn't be nearer the real one than the gap without."], "caution": "Some of these results are doubtful; see the notes after them.", "values": {"gap_slope_with_pressure_meV_per_GPa": 8.6, "gap_slope_with_log_volume_eV": -0.29, "least_direct_gap_slope_with_log_volume_eV": -0.03, "hydrostatic_bulk_modulus_GPa": 33.9}, "structure": {"cell": {"a": 15.105, "b": 15.254, "c": 8.956}, "sites": [["Ba", "16b", 0.0766, 0.116, 0], ["Te", "16b", 0.1061, 0.1433, 0.5613], ["F", "16b", 0.0053, 0.1584, 0.7067], ["F", "16b", 0.0186, 0.3932, 0.7512], ["F", "16b", 0.0848, 0.2657, 0.4949], ["F", "16b", 0.0831, 0.4482, 0.4594], ["F", "16b", 0.0901, 0.4572, 0.9697], ["F", "16b", 0.1096, 0.2992, 0.9553]], "relaxed_in": "r²SCAN", "starting_structure": "a measured one from the Crystallography Open Database"}, "ground_state": {"method": "r²SCAN", "program": "dft", "energy_above_hull_meV_per_atom": 0, "band_gap_eV": 6.03, "band_gap_with_spin_orbit_eV": 5.83, "magnetic_order": "none"}, "notes_on_the_results": {"notes": ["With 2% less and more volume (steps of 0.02 in ln V), and the shape and atoms relaxed, the pressure changes by +0.71 and −0.65 GPa, which is a bulk modulus of 33.9 GPa. Each 1% of volume changes a by 0.24%, b by 0.26% and c by 0.50%.", "The r²SCAN gap changes by +3 meV when squeezed and by −8 meV when stretched, so dE/d ln V is −0.29 eV and dE/dP is 8.6 meV per GPa. The two sides differ, so that slope is rough.", "The least direct gap changes by −2 meV when squeezed and by −3 meV when stretched, so its dE/d ln V is −0.03 eV and its dE/dP is 0.7 meV per GPa. The two sides differ, so that slope is rough.", "A slope of under 1 eV in the volume is within the method's error, so even its sign is unsure.", "The remaining notes are on the crystal's structure and ground state.", "The ground state's band edges weren't searched for again with spin–orbit coupling, so its gap with that may be too wide."]}, "run_times": {"this_property": ["r²SCAN relaxation in a fixed cell, 6 runs (32 atoms, 105 k-points): from 52 s (4 steps) to 3.3 min (6 steps) on 16 vCPUs (AMD EPYC), summing to 9.0 min.", "r²SCAN single point with band energies, 3 runs (32 atoms, 3×3×3 k-mesh): from 21 s (bands at 14 k-points) to 33 s (bands at 37 k-points) on 16 vCPUs (AMD EPYC), summing to 85 s.", "Together these used 2.8 vCPU-hours."]}}